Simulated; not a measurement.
{"formula": "Sr2Cr2OSe2F2", "space_group": "I4/mmm", "property": "magnetic ground state among collinear orders", "method": {"name": "r²SCAN", "program": "dft", "known_error": "On insulators without a U in our tests, it told rightly whether a magnet has a net moment or is an antiferromagnet in 124 of 135, missed measured ordered moments by 0.4 μB on average, and gave an order to 9 of 22 that really have none. Its competing phases and elements may have used one too. Put on one zero, their energies agreed within 0.13 meV per atom in nine of ten, but about one magnetic run in fifty ended in another state."}, "notes": ["The moments are spins alone, and a site's is that within a sphere whose radius is about 0.4 of its atom's shortest bond.", "r²SCAN puts the magnetic metals Cr, Fe and Co too low in energy beside many of their compounds, so this crystal's energy above the hull may be too high."], "caution": "Some of these results are doubtful; see the notes after them.", "values": {"magnetic_order": "antiferromagnetic", "kind_of_order_is_decided_in_this_method": true, "net_moment_μB_per_formula_unit": 0.0, "site_moments_μB": {"Cr": [2.96, -2.96]}, "list_of_orders": [{"order": "spins opposed in all of the Cr–Cr pairs at 2.92 Å, none at 4.13 Å and none at 9.31 Å", "energy_meV_per_magnetic_atom": -171}, {"order": "the ground state's order (spins opposed in all of the Cr–Cr pairs at 2.92 Å, none at 4.13 Å and all at 9.31 Å)", "energy_meV_per_magnetic_atom": -171}, {"order": "spins opposed in half of the Cr–Cr pairs at 2.92 Å, half at 4.13 Å and half at 9.31 Å", "energy_meV_per_magnetic_atom": -108}, {"order": "spins opposed in half of the Cr–Cr pairs at 2.92 Å, all at 4.13 Å and none at 9.31 Å", "energy_meV_per_magnetic_atom": -74}, {"order": "parallel spins", "energy_meV_per_magnetic_atom": 0}]}, "structure": {"cell": {"a": 4.075, "c": 18.973}, "sites": [["Sr", "4e", 0, 0, 0.1755], ["Cr", "4c", 0, 0.5, 0], ["O", "2a", 0, 0, 0], ["Se", "4e", 0, 0, 0.4026], ["F", "4d", 0, 0.5, 0.25]], "relaxed_in": "r²SCAN", "starting_structure": "a guess, made by putting other elements into a known structure and scaling its cell"}, "ground_state": {"method": "r²SCAN", "program": "dft", "energy_above_hull_meV_per_atom": 56}, "notes_on_the_results": {"notes": ["By their coarse meshes of k-points, the list's energies can be several meV off.", "Spins are opposed in all of the Cr–Cr pairs at 2.88 Å and in none at 4.07 Å. The spins form alternating (101) layers, 2.0 Å apart. The pairs that O bridges at over 140° are Cr–O–Cr at 4.07 Å (180°), all parallel.", "This is the lowest state found from eight collinear starts. The list's distances and energies, per Cr, are from rougher runs with fewer k-points, on the structure relaxed from parallel spins. With the two compared states relaxed and with the full k-points, this state lies 185 meV per Cr below parallel spins. The order that is lowest in the list has no final run to set against this one, so the pattern of the opposed spins is in doubt. The list leaves out further states, from −80 up.", "Without a U, the gap in r²SCAN of a compound with moments on an open d shell can be several times too narrow."]}}